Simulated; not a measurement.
{"formula": "Li3Pa3USe8", "space_group": "R-3m", "property": "plasma frequency and Fermi velocity", "method": {"name": "r²SCAN", "program": "The DFT code and BoltzTraP2 26.3.1", "known_error": "In our tests on 28 metals, its plasma frequencies missed the measured ones by 13% in the median and were mostly too high, most of all in the magnets Fe and FeSn, at 1.7 and 2.6 times the measured."}, "notes": ["BoltzTraP2 interpolated the bands from 189 irreducible k-points. The sums over the Fermi surface are at 300 K, without spin–orbit coupling. The plasma frequency is Drude's, unscreened. All electrons are taken to have one mean free path λ, which isn't calculated. Correlations that make electrons heavier are left out.", "In reality an actinide's 5f bands are much changed by spin–orbit coupling and by correlation, which are left out, so these figures are only a rough guide wherever those bands reach the Fermi level.", "These are the figures of the magnetic order that is given, and can change much with that order.", "The remaining notes are on the crystal's structure and ground state.", "Few compounds of Pa have been made, so a missing competing phase is likelier than usual.", "A partly filled 5f shell has several states in r²SCAN, and a calculation can end in one that is up to 0.1 eV per atom above the lowest, with another gap and another ranking of the magnetic orders.", "The ground state's moments on protactinium and uranium are the spins alone, without the orbital moments that spin–orbit coupling brings. The real moments on protactinium and uranium, and their order, may be quite different, or they may vanish.", "r²SCAN puts the filled 5f levels of protactinium and uranium too high and the empty ones too low, which can close a gap, and then makes its magnetic order unreliable.", "r²SCAN can give a metal moments that are too large, or that the real one lacks, and can choose the wrong order."], "structure": {"cell": {"a": 8.193, "c": 19.789}, "sites": [["Li", "9d", 0.5, 0, 0.5], ["Pa", "9e", 0.5, 0, 0], ["U", "3a", 0, 0, 0], ["Se", "6c", 0, 0, 0.2466], ["Se", "18h", 0.1662, 0.8338, 0.5815]], "relaxed_in": "r²SCAN", "starting_structure": "a calculated one from the Alexandria database"}, "values": {"plasma_frequency_eV": 1.08, "rms_fermi_velocity_1e5_m_per_s": 1.8, "resistivity_times_mean_free_path_1e-16_ohm_m2": 86.7, "lowest_plasma_frequency_eV": 1.02, "highest_plasma_frequency_eV": 1.19, "resistivity_times_mean_free_path_along_best_axis_1e-16_ohm_m2": 82.4, "resistivity_times_mean_free_path_along_worst_axis_1e-16_ohm_m2": 89.1, "spin_polarisation_of_current_percent": 100}, "ground_state": {"method": "r²SCAN", "program": "dft", "energy_above_hull_meV_per_atom": 50, "magnetic_order": "ferromagnetic"}, "notes_on_the_results": {"notes": ["The plasma frequency is 1.02 eV in the ab plane and 1.19 along c, with a root mean square of 1.08.", "The resistivity times λ is 89.1 × 10⁻¹⁶ Ω m² in the ab plane and 82.4 along c, with a harmonic mean of 86.7.", "The mean plasma frequency is 1.08 eV for the majority spin and 0.01 eV for the minority spin, which add in squares. In these sums the two spins have 0.35 and 0.00 states per eV and atom. With one relaxation time, the current's spin polarisation is 100%, in favour of the majority spin.", "The remaining notes are on the crystal's structure and ground state.", "Spin–orbit coupling takes the ground state's density of states at the Fermi level from 0.37 to 0.46 per eV per atom."]}, "run_times": {"this_property": ["r²SCAN single point with band energies, 5 runs (15 atoms, 6×6×6 k-mesh, spin-polarised): from 90 s (bands at 320 k-points) to 5.2 min (bands at 189 k-points) on 16 vCPUs, summing to 15 min.", "BoltzTraP2, band interpolation and Boltzmann transport, 3 runs (15 atoms, 14 bands): from 3 s (32 irreducible k-points) to 5 s (189 irreducible k-points) on 4 vCPUs (Intel Xeon), summing to 12 s.", "Together these used 4.1 vCPU-hours."]}}